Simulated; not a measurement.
{"formula": "YFeIrGe2", "space_group": "I-4m2", "property": "electric field gradients and quadrupole couplings", "method": {"name": "r²SCAN", "program": "dft", "known_error": "These runs use the DFT code's usual PAW data, as the ground state did."}, "notes": ["The gradients are for atoms at rest. Vzz is the tensor's principal value of largest size. A coupling is the size of eQVzz/h, for the isotope's tabulated quadrupole moment Q (Stone, IAEA, INDC(NDS)-0833, 2021).", "Spin–orbit coupling is left out, which can move the gradients at and beside Ir. In our tests it moved some heavy elements' by next to nothing, and Bi's in Bi₂Se₃ by over half.", "The remaining notes are on the crystal's structure and ground state.", "r²SCAN puts the magnetic metals Cr, Fe and Co too low in energy beside many of their compounds, so one that has been made can seem unstable, most of all where that element is among its competing phases.", "r²SCAN can give a metal moments that are too large, or that the real one lacks, and can choose the wrong order."], "caution": "Some of these results are doubtful; see the notes after them.", "structure": {"cell": {"a": 4.043, "c": 10.481}, "sites": [["Y", "2a", 0, 0, 0], ["Fe", "2c", 0, 0.5, 0.25], ["Ir", "2d", 0, 0.5, 0.75], ["Ge", "4e", 0, 0, 0.3805]], "relaxed_in": "r²SCAN", "starting_structure": "a calculated one from the Alexandria database"}, "values": {"sites": {"Y": {"Vzz_1e21_V_per_m2": -3.1, "asymmetry": 0.71}, "Fe": {"Vzz_1e21_V_per_m2": -1.1, "asymmetry": 0.21}, "Ir": {"Vzz_1e21_V_per_m2": 2.34, "asymmetry": 0.14, "Vzz_axis": "at 27° to its shortest bond (to Ge)", "isotope": "191Ir", "quadrupole_coupling_size_MHz": 46.2, "highest_NQR_line_MHz": 23.2}, "Ge": {"Vzz_1e21_V_per_m2": 6.14, "asymmetry": 0.33, "isotope": "73Ge", "quadrupole_coupling_size_MHz": 29.1, "highest_NQR_line_MHz": 4.81}}}, "ground_state": {"method": "r²SCAN", "program": "dft", "energy_above_hull_meV_per_atom": 80, "magnetic_order": "antiferromagnetic"}, "notes_on_the_results": {"notes": ["By Löwdin's projections in the DFT code, Ir's d orbitals hold 8.15 electrons, and dxy + dx²−y² − (dxz + dyz)/2 − dz² is +0.01, with z along the axis of Vzz. These counts move charge from anions to cations, so they compare only between sites with like neighbours, and to about 0.03 electron. A positive imbalance makes Vzz more positive, but uneven p orbitals, which aren't counted, often outweigh it.", "The gradient at Ir is less sure than the known error says.", "At Y, Fe and Ge, a coarser mesh of k-points may change the gradient by up to a quarter, or by 0.04 × 10²¹ V/m² where it is small.", "The gradients are those of the magnetic state, whose order, uneven filling of the orbitals or slight distortion can give a site a gradient or an asymmetry that the structure's symmetry forbids. Where it makes a site's atoms differ, the largest is given. Vzz runs from +3.94 to +6.14 at Ge. An NQR line leaves out the hyperfine field of that order, which would split it.", "The remaining notes are on the crystal's structure and ground state.", "In its magnetic order, a distortion strains the crystal by up to 1.1% and shifts atoms by up to 0.06 Å, which is averaged out in the structure that is given."]}, "run_times": {"this_property": ["r²SCAN single point with electric field gradients (10 atoms, 2,304 k-points, spin-polarised): 4.8 min on 16 vCPUs (Intel Xeon).", "r²SCAN single point with electric field gradients on a coarser k-mesh as a check (10 atoms, 1,152 k-points, spin-polarised): 2.9 min on 16 vCPUs (Intel Xeon).", "r²SCAN single point (10 atoms, 576 k-points, spin-polarised): 76 s on 16 vCPUs (AMD EPYC).", "Together these used 2.4 vCPU-hours."]}}